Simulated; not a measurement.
{"material": "amorphous SiO₂/largely crystalline HfO₂ with an oxide layer of 50% Al and 50% Mg", "family": "dipole layers between amorphous silica and largely crystalline hafnia", "design": {"dopant": "Al", "codopant": "Mg", "share": 50}, "added_cations_1e14_per_cm2": {"Al": 3.63, "Mg": 3.63}, "method": "Learned potentials made this structure. NEP89 quenched the two films, and PET-MAD relaxed them, and then, with every mass set to 25 u, melted the middle of the stack at 5000 K, held it at 3200 K for 4.5 ps, cooled it to 1400 K in 9 ps and then to 100 K, and relaxed it. r²SCAN at 500 eV (PAW, Γ point, dipole correction) then relaxed it for up to 12 steps, towards 0.12 eV/Å. Atoms tagged 0 stayed where the potentials put them, and those tagged 2 moved as one body. The undoped stacks' and crystalline oxides' values were calculated beforehand in the DFT code, with the same PAW files. A threshold shift is the vacuum step of a blank, which is the same stack with a layer of HfO₂, less this stack's.", "check_against_measurements": "This method missed its check: for six elements, differences between mean shifts were 0.32 V off, where 0.25 was allowed and predicting no change gives 0.44. That supports a large change's direction, and not its size. The other quantities are unchecked. Measured with Al alone, in other stacks: +40 mV for each 10¹⁴/cm² (Suarez-Segovia et al., IEEE Electron Device Letters), and +0.12 V for 0.56 nm of its oxide (Zheng et al., IEEE Transactions on Electron Devices, 2022).", "limits": "There is no silicon channel, gate metal or fixed charge, and the layer was put at the interface by hand. The potentials have no explicit long-range electrostatics. PET-MAD's energies favour large dipoles more than r²SCAN's do, so it probably exaggerates differences between layers. The slab's free faces can set its gap. The melt's height is fixed by an assumed volume for each oxide, which the added thickness mostly repeats.", "note": "This is one small glass. Its step scatters from glass to glass by 0.6 to 1.2 V, depending on the layer, so only the mean of many is a prediction. A state's shares are as the DFT code divides it among the atoms, and another division would give other shares.", "zero_of_the_shifts": "The blank only adds HfO₂ to HfO₂, which should shift nothing, yet its vacuum step lies 0.26 ± 0.05 V from that of the stack with no layer, for an unknown cause. So the zero of these shifts is unsure by about that much, and those from the blank were mostly more negative than the measured ones.", "threshold_shift_of_all_cells_V": {"mean": -0.264, "standard_error": 0.083, "cells": 128, "mean_from_the_stack_with_no_layer": 0.0}, "r2SCAN": {"vacuum_step_hafnia_less_silica_eV": -1.999, "slab_gap_eV": 3.687, "highest_filled_state_shares": {"Si": 0.01, "O": 0.94, "Hf": 0.03, "Al": 0.0, "Mg": 0.02}, "lowest_empty_state_shares": {"Si": 0.0, "O": 0.39, "Hf": 0.61, "Al": 0.0, "Mg": 0.0}, "threshold_shift_V": -0.402, "largest_force_left_eV_per_angstrom": 0.075, "dopants": {"Al": {"effective_coordination_number": 4.18, "oxygen_bond_angstrom": 1.788, "share_of_its_oxygens_on_Si": 0.5, "share_of_its_oxygens_on_Hf": 0.5}, "Mg": {"effective_coordination_number": 4.18, "oxygen_bond_angstrom": 2.043, "share_of_its_oxygens_on_Si": 0.56, "share_of_its_oxygens_on_Hf": 0.5}}, "Si_O_Si_bridges": 40, "oxygens_on_one_Si": 16, "O_O_bonds": 0}, "structure_from_the_learned_potentials": {"cell_angstrom": [10.5, 10.5, 28.0], "elements": "Si O O O O O Si Si Si O O Si O O O O Si O Si O O Si Si O O O Si O O Si O O Si Si O Si O Si O O Si Si Si O O O O O Si O O O O O O O O O Si O O O Si O Si O Si O O O Si O Hf Hf Hf O O O O O O O O O O O O Hf Hf Hf O O Hf Hf Hf O Hf Hf O Hf Hf O O O O O Hf O O O Hf Hf O Hf O O O Hf O Hf O O O O O O O O Hf O O O O O O Hf Hf Hf O Hf O O O O O O O Al O Al O O Mg O Al Mg O O Mg Mg O Al", "tags": "111000101110100101011000000101000111100011001001010100101011011010010101222211222112211111121122212121211122111121112212211112222212212122211122111111111111111111", "positions_angstrom": [[7.828, 6.525, 10.918], [8.757, 5.752, 9.77], [3.492, 0.274, 9.114], [1.648, 9.165, 5.467], [3.771, 7.743, 5.089], [7.476, 1.032, 5.73], [8.612, 2.005, 10.952], [8.667, 5.42, 8.143], [8.115, 7.584, 15.885], [7.9, 2.504, 12.345], [1.576, 4.127, 9.34], [5.131, 8.196, 5.876], [8.53, 0.347, 10.942], [7.151, 5.95, 8.023], [3.136, 3.356, 7.032], [6.253, 6.777, 10.434], [9.757, 3.975, 6.121], [7.724, 5.52, 12.158], [4.71, 3.02, 7.004], [10.094, 2.636, 10.635], [7.642, 2.557, 9.728], [0.182, 9.459, 6.083], [2.316, 7.725, 5.785], [6.136, 0.165, 7.752], [9.752, 8.157, 5.746], [8.655, 4.036, 7.309], [6.038, 0.501, 6.192], [5.601, 1.106, 10.292], [9.465, 2.635, 5.316], [3.864, 7.452, 13.558], [4.958, 1.707, 6.066], [1.26, 6.576, 5.366], [10.224, 6.617, 5.931], [2.353, 0.625, 10.358], [3.02, 10.491, 11.688], [6.019, 2.664, 9.91], [6.81, 9.823, 12.732], [5.891, 5.716, 7.034], [1.317, 1.88, 8.334], [0.708, 3.971, 6.838], [5.131, 0.048, 9.1], [1.087, 3.413, 10.791], [0.189, 0.71, 8.493], [9.818, 6.382, 7.502], [4.517, 8.043, 12.123], [0.458, 9.828, 7.659], [9.933, 0.17, 5.367], [5.72, 3.716, 11.054], [9.016, 1.282, 6.083], [4.612, 8.49, 14.554], [6.062, 6.858, 5.86], [0.819, 0.164, 9.938], [9.345, 1.273, 7.704], [4.539, 5.926, 7.926], [3.673, 7.454, 9.78], [2.402, 7.455, 7.395], [8.328, 8.074, 11.27], [9.585, 5.311, 5.193], [10.144, 0.258, 14.091], [1.16, 4.409, 11.995], [4.741, 8.423, 7.447], [2.222, 2.182, 10.948], [8.278, 9.561, 11.968], [5.104, 2.772, 8.549], [5.021, 7.765, 10.624], [5.697, 9.625, 5.37], [1.774, 3.389, 7.903], [9.425, 9.699, 13.084], [5.662, 4.224, 6.435], [1.591, 4.909, 18.15], [3.788, 7.325, 8.202], [5.484, 9.246, 10.055], [4.465, 4.479, 22.471], [7.965, 9.731, 22.489], [6.215, 1.814, 21.374], [7.965, 0.699, 21.097], [4.833, 1.094, 13.31], [6.19, 1.997, 19.233], [6.216, 8.437, 22.858], [4.466, 3.226, 20.886], [7.969, 8.481, 20.904], [6.526, 4.368, 18.218], [1.303, 7.364, 17.02], [6.213, 5.626, 22.904], [6.212, 0.38, 22.91], [4.13, 10.216, 17.831], [4.211, 5.21, 18.579], [2.872, 1.423, 13.404], [2.709, 0.99, 17.075], [8.063, 8.37, 18.683], [6.297, 0.176, 15.452], [4.465, 0.698, 21.089], [0.084, 5.691, 16.752], [0.822, 3.163, 18.711], [4.464, 9.733, 22.486], [0.964, 0.7, 21.09], [0.965, 4.48, 22.477], [8.039, 3.07, 18.664], [4.467, 8.478, 20.903], [4.645, 3.306, 18.74], [7.963, 4.479, 22.475], [2.733, 2.279, 19.058], [2.715, 0.383, 22.907], [9.575, 4.193, 17.841], [7.24, 7.926, 14.636], [2.79, 0.398, 15.217], [2.716, 7.069, 21.383], [9.711, 3.187, 22.85], [9.72, 2.076, 19.342], [0.808, 1.915, 17.109], [4.574, 8.531, 18.788], [0.859, 8.455, 18.748], [9.718, 8.439, 22.86], [6.052, 0.679, 17.339], [4.082, 5.827, 13.522], [1.513, 5.175, 15.556], [7.966, 5.954, 21.091], [9.714, 1.817, 21.378], [6.185, 7.172, 19.311], [9.716, 7.07, 21.385], [2.717, 5.628, 22.904], [2.732, 7.693, 19.26], [7.975, 1.497, 17.398], [1.442, 10.004, 17.635], [9.075, 1.07, 15.03], [2.716, 3.187, 22.842], [0.96, 3.227, 20.892], [9.716, 0.382, 22.911], [2.715, 1.816, 21.373], [7.964, 3.227, 20.889], [4.592, 7.28, 17.243], [9.715, 5.627, 22.904], [0.966, 5.952, 21.09], [2.302, 7.582, 13.919], [0.965, 8.478, 20.903], [9.806, 0.333, 16.894], [0.965, 9.734, 22.485], [6.216, 7.07, 21.383], [6.214, 3.185, 22.843], [3.05, 5.877, 17.025], [4.384, 4.843, 16.047], [9.75, 7.163, 19.127], [4.466, 5.952, 21.086], [2.715, 8.44, 22.857], [0.821, 1.084, 13.39], [7.353, 6.881, 17.188], [4.558, 2.12, 17.093], [4.57, 4.324, 14.384], [0.238, 9.84, 15.339], [6.877, 4.024, 12.376], [9.351, 6.618, 15.565], [6.121, 3.656, 13.928], [2.006, 5.044, 13.587], [9.63, 9.742, 18.743], [6.174, 9.255, 14.384], [5.028, 10.352, 11.871], [8.558, 8.956, 16.712], [3.155, 3.322, 13.94], [1.915, 8.897, 15.305], [6.638, 1.657, 13.953], [6.447, 9.626, 18.575], [5.871, 6.021, 17.895]]}, "structure_after_r2SCAN": {"cell_angstrom": [10.5, 10.5, 28.0], "elements": "Si O O O O O Si Si Si O O Si O O O O Si O Si O O Si Si O O O Si O O Si O O Si Si O Si O Si O O Si Si Si O O O O O Si O O O O O O O O O Si O O O Si O Si O Si O O O Si O Hf Hf Hf O O O O O O O O O O O O Hf Hf Hf O O Hf Hf Hf O Hf Hf O Hf Hf O O O O O Hf O O O Hf Hf O Hf O O O Hf O Hf O O O O O O O O Hf O O O O O O Hf Hf Hf O Hf O O O O O O O Al O Al O O Mg O Al Mg O O Mg Mg O Al", "tags": "111000101110100101011000000101000111100011001001010100101011011010010101222211222112211111121122212121211122111121112212211112222212212122211122111111111111111111", "positions_angstrom": [[7.935, 6.526, 10.884], [8.814, 5.699, 9.754], [3.535, 0.273, 9.041], [1.648, 9.165, 5.467], [3.771, 7.743, 5.089], [7.476, 1.032, 5.73], [8.712, 2.0, 10.819], [8.667, 5.42, 8.143], [8.58, 7.497, 15.658], [8.051, 2.477, 12.232], [1.635, 4.149, 9.325], [5.131, 8.196, 5.876], [8.66, 0.341, 10.761], [7.151, 5.95, 8.023], [3.136, 3.356, 7.032], [6.365, 6.78, 10.398], [9.757, 3.975, 6.121], [7.845, 5.547, 12.142], [4.71, 3.02, 7.004], [10.19, 2.635, 10.538], [7.698, 2.553, 9.64], [0.182, 9.459, 6.083], [2.316, 7.725, 5.785], [6.136, 0.165, 7.752], [9.752, 8.157, 5.746], [8.655, 4.036, 7.309], [6.038, 0.501, 6.192], [5.664, 1.105, 10.262], [9.465, 2.635, 5.316], [4.193, 7.415, 13.512], [4.958, 1.707, 6.066], [1.26, 6.576, 5.366], [10.224, 6.617, 5.931], [2.427, 0.611, 10.298], [3.172, 10.479, 11.591], [6.076, 2.661, 9.871], [7.05, 9.809, 12.612], [5.891, 5.716, 7.034], [1.317, 1.88, 8.334], [0.708, 3.971, 6.838], [5.163, 0.058, 9.079], [1.184, 3.402, 10.754], [0.189, 0.71, 8.493], [9.818, 6.382, 7.502], [4.716, 8.081, 12.073], [0.458, 9.828, 7.659], [9.933, 0.17, 5.367], [5.847, 3.726, 11.022], [9.016, 1.282, 6.083], [4.979, 8.445, 14.484], [6.062, 6.858, 5.86], [0.883, 0.155, 9.924], [9.345, 1.273, 7.704], [4.539, 5.926, 7.926], [3.741, 7.453, 9.789], [2.402, 7.455, 7.395], [8.493, 8.07, 11.14], [9.585, 5.311, 5.193], [10.462, 0.208, 13.889], [1.273, 4.372, 11.979], [4.741, 8.423, 7.447], [2.335, 2.176, 10.872], [8.486, 9.562, 11.808], [5.104, 2.772, 8.549], [5.133, 7.763, 10.558], [5.697, 9.625, 5.37], [1.774, 3.389, 7.903], [9.682, 9.709, 12.87], [5.662, 4.224, 6.435], [2.032, 4.871, 18.038], [3.788, 7.325, 8.202], [5.564, 9.241, 9.985], [4.995, 4.392, 22.252], [8.495, 9.644, 22.27], [6.745, 1.727, 21.155], [8.495, 0.612, 20.878], [5.056, 1.094, 13.163], [6.68, 1.912, 19.022], [6.747, 8.35, 22.639], [4.996, 3.138, 20.667], [8.499, 8.393, 20.685], [7.016, 4.266, 17.992], [1.756, 7.302, 16.846], [6.743, 5.539, 22.685], [6.742, 0.293, 22.691], [4.624, 10.116, 17.633], [4.714, 5.146, 18.433], [3.11, 1.455, 13.235], [3.206, 0.918, 16.879], [8.563, 8.256, 18.456], [6.706, 0.114, 15.279], [4.995, 0.611, 20.87], [0.495, 5.647, 16.617], [1.316, 3.08, 18.503], [4.995, 9.646, 22.267], [1.495, 0.612, 20.871], [1.495, 4.393, 22.257], [8.539, 2.972, 18.462], [4.997, 8.391, 20.684], [5.143, 3.238, 18.505], [8.494, 4.391, 22.256], [3.236, 2.202, 18.839], [3.245, 0.296, 22.688], [10.052, 4.091, 17.655], [7.643, 7.865, 14.457], [3.131, 0.398, 15.022], [3.247, 6.981, 21.164], [10.242, 3.1, 22.63], [10.229, 1.982, 19.135], [1.299, 1.815, 16.927], [5.095, 8.434, 18.568], [1.359, 8.393, 18.544], [10.248, 8.352, 22.641], [6.536, 0.589, 17.173], [4.453, 5.81, 13.433], [1.917, 5.104, 15.461], [8.496, 5.867, 20.872], [10.244, 1.73, 21.159], [6.716, 7.065, 19.098], [10.247, 6.983, 21.165], [3.247, 5.54, 22.685], [3.249, 7.58, 19.027], [8.466, 1.382, 17.237], [1.963, 9.871, 17.345], [9.461, 1.01, 14.894], [3.246, 3.1, 22.623], [1.49, 3.139, 20.673], [10.246, 0.295, 22.692], [3.245, 1.729, 21.154], [8.495, 3.14, 20.67], [5.116, 7.177, 17.038], [10.245, 5.54, 22.685], [1.497, 5.864, 20.871], [2.638, 7.515, 13.882], [1.496, 8.39, 20.683], [10.262, 0.265, 16.677], [1.495, 9.646, 22.266], [6.746, 6.982, 21.164], [6.744, 3.098, 22.624], [3.471, 5.838, 16.932], [4.704, 4.693, 15.954], [10.27, 7.057, 18.894], [4.996, 5.865, 20.866], [3.245, 8.352, 22.637], [1.085, 1.087, 13.189], [7.849, 6.769, 16.97], [5.058, 2.021, 16.879], [4.827, 4.268, 14.267], [0.61, 9.764, 15.084], [7.055, 4.014, 12.3], [9.827, 6.548, 15.327], [6.376, 3.602, 13.861], [2.262, 5.069, 13.468], [10.142, 9.638, 18.523], [6.548, 9.176, 14.26], [5.193, 10.273, 11.814], [9.023, 8.861, 16.502], [3.401, 3.349, 13.763], [2.291, 8.865, 15.243], [6.842, 1.618, 13.784], [6.953, 9.516, 18.376], [6.36, 5.921, 17.691]]}, "run_times": ["melt and quench of 2 cells with the learned potential PET-MAD, 64 runs (162 atoms): 2,383 to 5,736 s each on 4 vCPUs (AMD EPYC, Intel Xeon).", "r²SCAN relaxation, 128 runs (162 atoms): 90 to 1,083 s each on 16 vCPUs (AMD EPYC, Intel Xeon).", "HSE06 single point, 4 runs (162 atoms): 473 to 665 s each on 16 vCPUs (AMD EPYC, Intel Xeon)."]}